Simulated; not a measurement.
{"formula": "Li2Mn5(PO4)4", "space_group": "P-1", "property": "orbital make-up of the electronic states", "method": {"name": "r²SCAN+U (U = 1.7 eV on Mn), with Löwdin's projections of the states", "program": "our DFT code", "known_error": "In our tests on eleven compounds of Cr to Ni, VASP's U, which acts on other orbitals than our DFT code's, gave the d states 1 to 9 points more of the valence edge, in one made the lowest empty state another band's, and moved the d states' centre up by up to 0.4 eV and the anion's p down by up to 0.6 in the five where those were compared, while another choice of orbitals often changes a share by 10 to 60% of itself."}, "notes": ["Our DFT code projects the states on free atoms' orbitals, made orthogonal by Löwdin's method, and our own script averages over energy, so counts and shares are approximate.", "A shell's centre is the mean energy of the middle 80% of its filled states, over all its element's atoms, and its marks are the means around their 10% and 90% points. Its count includes its share of the bonds, so a formally empty shell has one too.", "What a shell has below the lowest energy that is counted, as in the 2s bands of N, O and F, is left out, so its count can be short.", "Energies are from the valence-band top, and states are counted down to −12 eV. A shell may have gaps between its marks, so its centre is a mean and needn't be a level. Weight in a distant band can pull a mark far out, and the centre too.", "The U lowers the filled states of the shell that it acts on and raises the empty ones, so these figures depend on its size.", "The shares of the highest filled and the lowest empty state are means over any states that are degenerate with them. Those within 0.3 eV can differ, since a flatter band nearby can outweigh that state.", "The remaining notes are on the crystal's structure and ground state.", "In our tests on oxides of divalent Mn or Ni, the gap in r²SCAN with a U was mostly too narrow, by up to 1.8 eV.", "r²SCAN+U can choose the wrong magnetic order, or give one to a crystal that really has none."], "caution": "Some of these results are doubtful; see the notes after them.", "structure": {"cell": {"a": 5.238, "b": 8.221, "c": 8.674, "alpha": 65.86, "beta": 87.15, "gamma": 74.95}, "sites": [["Li", "2i", 0.4374, 0.095, 0.7622], ["Mn", "1a", 0, 0, 0], ["Mn", "2i", 0.1054, 0.7636, 0.7891], ["Mn", "2i", 0.3646, 0.384, 0.345], ["P", "2i", 0.0992, 0.7831, 0.4112], ["P", "2i", 0.373, 0.3014, 0.9907], ["O", "2i", 0.1355, 0.9524, 0.2498], ["O", "2i", 0.1965, 0.1976, 0.5574], ["O", "2i", 0.2266, 0.3271, 0.1438], ["O", "2i", 0.2358, 0.6094, 0.3891], ["O", "2i", 0.2455, 0.7912, 0.5585], ["O", "2i", 0.2415, 0.1972, 0.9211], ["O", "2i", 0.3436, 0.8241, 0.9347], ["O", "2i", 0.3794, 0.4897, 0.8546]], "relaxed_in": "r²SCAN+U (U = 1.7 eV on Mn)", "starting_structure": "a calculated one from the Alexandria database"}, "values": {"filled_shells": {"Mn 3d": {"electrons_per_atom": 5.2, "centre_eV": -2.16, "lower_mark_eV": -5.0, "upper_mark_eV": -0.4}, "P 3p": {"electrons_per_atom": 1.1, "centre_eV": -6.17, "lower_mark_eV": -7.0, "upper_mark_eV": -3.2}, "O 2p": {"electrons_per_atom": 5.1, "centre_eV": -3.96, "lower_mark_eV": -7.3, "upper_mark_eV": -1.3}}, "shares_within_0.3_eV_of_the_valence_band_top_percent": {"Mn 3d": 53, "O 2p": 42, "P 3p": 1, "the rest": 4}, "shares_within_0.3_eV_of_the_conduction_band_bottom_percent": {"Mn 3d": 3, "O 2p": 2, "the rest": 94}, "shares_of_the_highest_filled_state_percent": {"Mn 3d": 52, "O 2p": 43, "P 3p": 1, "the rest": 4}, "shares_of_the_lowest_empty_state_percent": {"Mn 3d": 2, "O 2p": 1, "the rest": 97}, "other_spins_edge_below_the_valence_band_top_eV": 0.08, "other_spins_edge_above_the_conduction_band_bottom_eV": 0.12, "top_and_bottom_have_opposite_spins": false}, "ground_state": {"method": "r²SCAN+U", "program": "our DFT code", "energy_above_hull_meV_per_atom": 34, "magnetic_order": "ferrimagnetic", "kind_of_order_is_decided_in_this_method": false}, "notes_on_the_results": {"notes": ["The rest of the states lies in shells that aren't named, such as most elements' outer s, or in no orbital, as between the atoms. At the conduction-band bottom it is so large that the named shells are a poor description. Most metals' empty p shells aren't projected on, so their neighbours' counts and shares take in part of that weight.", "The remaining notes are on the crystal's structure and ground state.", "The magnetic order is undecided, since the lowest states are too close to rank with confidence.", "The gap depends on the order: in r²SCAN+U and on the same k-points, another state, with opposed spins and no net moment, has a gap that is 0.07 eV wider."]}, "run_times": {"this_property": ["Our DFT code, r²SCAN+U single point with density of states (27 atoms, 80 k-points, 616-point k-mesh for the density of states, spin-polarised): 7.3 min on 16 vCPUs (Intel Xeon)."]}}